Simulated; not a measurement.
{"step": "Ru(CO)3* → Ru(CO)2* + CO*", "face": "CsCl-type RuSi(110)", "about": "Part of a network of reactions for the thermal atomic layer deposition of RuSi on itself. The slab was cut from the crystal at rev-vdW-DF2's lattice (a = 2.931 Å), and is 6.3 Å thick, with its lowest 50% of atoms held and Ru and Si outermost. In rev-vdW-DF2 it had the lowest surface energy of 8 endings of 5 low-index faces that aren't polar, each in its smallest cell, at chemical potentials midway between those of the film's equilibria with its two neighbouring solids. In rev-vdW-DF2's tests of this slab with Cl, CO and an adatom, a finer k-mesh than the energies' moved an energy of adsorption by up to 0.03 eV (1.5%), a wider cell (where the site was the same) by 0.02 eV (1.1%), and more held layers by 0.04 eV (2.2%), where the percentages are of those energies' mean size. The film is taken to be this form of the crystal, though it may grow in another, or be amorphous.", "method": "Plane-wave PAW DFT in our DFT code. rev-vdW-DF2 made the structures and vibrations, from starts that learned potentials proposed, and r²SCAN+rVV10, optB88-vdW and RPBE are single points on those structures. optB88-vdW is close kin to rev-vdW-DF2, so their agreement shows little, and RPBE has no dispersion, so it binds large fragments too weakly. A star marks what is adsorbed. Each fragment is alone in its cell on a clean face, where a film that grows is crowded and rough. Energies are electronic, with no zero-point energy unless they say so. The slab is Ru32Si32, with its lowest 32 atoms held, in a cell of 0.97 nm² by 25 Å, with a dipole correction. Its k-mesh is 2×2 shifted for structures and 3×3 for energies, which are extrapolated from a Gaussian smearing of 0.2 eV. Each energy had a search for lower electronic states. rev-vdW-DF2's also tested for a magnet, and the other methods have spin only where it found one. Wavenumbers are with the slab held still, so by the reduced mass the stretch of a bond to one of its atoms is too low, by up to about half where that atom is much the lighter. Reactants and products are each at their lowest found, and apart, from runs that aren't among those timed here. Atoms count as bonded within 1.22 times the sum of their covalent radii plus 0.1 Å, and hollows of different stacking aren't told apart.", "search": "The learned potential PET-MAD began 18 scans and 40 guesses with the bonds half made, and refined the lowest, which it also tried at 24 other places. Another learned potential climbed from 32 copies of the lowest tops. DFT tried 4 of the lowest paths, and a lower one may exist. Moves between sites and conformers are taken to be faster than the step. One calculator jumped between all these structures, which is the likely cause of any warning on its trajectory's energy.", "known_errors": ["Against 15 barriers of small molecules on Ru, Rh, Ir and NiAl, derived from measurements (three are those of functionals that match molecular beams, one of them RPBE), the mean absolute error was 0.41 eV (46% of the mean size) in rev-vdW-DF2, 0.50 (55%) in r²SCAN+rVV10, 0.35 (39%) in optB88-vdW and 0.16 (18%) in RPBE. On average rev-vdW-DF2 put the 7 from the gas 0.56 eV (77%) too low, the 5 splittings on the surface 0.29 eV (31%) too low and the 3 recombinations 0.28 eV (22%) too high. In rev-vdW-DF2, 29 differences between them of over 0.2 eV (0.87 on average) were 58% off, and 86% had the right sign. So rev-vdW-DF2 missed our pass mark (0.2 eV and 25%, with differences under 50% off and 85% right in sign). RPBE met it. Trends between faces are barely tested. No measured case had a halogen, a precursor or a large ligand, or was on Mo or a silicide.", "In all 26 whole reactions that were checked against tabulated enthalpies (of metal halides, carbonyls and RuO₄), all four methods put the way from the gaseous precursor to the film too far uphill, by a mean 1.6 to 1.9 eV a molecule (47% to 57% of the mean size). Their spread doesn't show this error, and how it's shared among the steps is unknown.", "A random 162 steps were searched again on PET-MAD alone, about three times as hard and from another seed. In rev-vdW-DF2 its top was over 0.1 eV lower (about 14% of a typical barrier) in 24, and that much higher in 11. Only 10 of the lower ones were converged saddles that lead to the products, and those were at most 0.5 eV lower.", "As a test of the program alone, VASP made r²SCAN+rVV10 single points on the same structures for 1099 steps of smaller fragments without spin. Its barriers differed from our DFT code's by a mean 0.004 eV (0.6% of their mean size), and by at most 0.03."], "outcome": "The top is a saddle that was converged on DFT's forces, with a negative curvature along its mode. DFT relaxations from its two sides gave the structures before and after it. Those could stop at 0.05 eV/Å, so either may be a shelf and no true minimum.", "top_above_the_reactants_eV": {"rev-vdW-DF2": 0.63, "r²SCAN+rVV10": 0.64, "optB88-vdW": 0.58, "RPBE": 0.46, "range": "0.18 eV, 31% of their mean size (0.06 eV without RPBE)"}, "reaction_energy_eV": {"rev-vdW-DF2": -0.2, "r²SCAN+rVV10": -0.27, "optB88-vdW": -0.19, "RPBE": -0.26, "range": "0.08 eV, 35% of their mean size (0.08 eV without RPBE)", "signs": "agree"}, "rates": {"about": "By transition-state theory, at kT/h over the highest in free energy of the top and the two sides, with no tunnelling, diffusion or count of equivalent paths. Where two fragments meet, a constant is per site, and is to be multiplied by both coverages. The adsorbate's atoms vibrate harmonically on a rigid slab, with imaginary modes and those under 50 cm⁻¹ raised to that, which understates the entropy of what is loosely bound.", "°C": [200, 300, 400], "forward": {"rev-vdW-DF2_zero_point_change_to_the_top_eV": 0.01, "rev-vdW-DF2_prefactor_over_the_top_at_300_°C_per_s": "5.2e+12", "log10_rate_constant_per_s": {"rev-vdW-DF2": [5.8, 7.0, 7.9], "r²SCAN+rVV10": [5.7, 6.9, 7.8], "optB88-vdW": [6.4, 7.5, 8.3], "RPBE": [7.6, 8.5, 9.2], "range": [1.9, 1.6, 1.4], "range_without_RPBE": [0.7, 0.6, 0.5]}}, "backward": {"rev-vdW-DF2_zero_point_change_to_the_top_eV": 0.0, "rev-vdW-DF2_prefactor_over_the_top_at_300_°C_per_s": "3.5e+12", "log10_rate_constant_per_s": {"rev-vdW-DF2": [3.7, 5.2, 6.3], "r²SCAN+rVV10": [2.7, 4.5, 5.7], "optB88-vdW": [4.3, 5.7, 6.7], "RPBE": [4.8, 6.1, 7.1], "range": [2.1, 1.6, 1.4], "range_without_RPBE": [1.6, 1.2, 1.0]}}}, "in_rev-vdW-DF2": {"apart": {"Ru(CO)3*": "Ru to 2 Ru and 2 Si; C to 1 Ru (×2)", "Ru(CO)2*": "Ru to 2 Ru and 2 Si; C to 1 Ru", "CO*": "C to 1 Ru"}, "along_the_path": {"before": {"eV_against_the_top_on_the_structures_mesh": -0.65, "parting_Ru1–C4_Å": 2.04, "bonded": "Ru to 2 Ru and 2 Si; C to 1 Ru (×2)"}, "top": {"eV_against_the_top_on_the_structures_mesh": 0.0, "parting_Ru1–C4_Å": 2.52, "bonded": "Ru to 2 Ru and 1 Si; C to 1 Ru"}, "after": {"eV_against_the_top_on_the_structures_mesh": -0.13, "parting_Ru1–C4_Å": 3.43, "bonded": "Ru to 2 Ru and 2 Si; C to 1 Ru"}}, "at_the_top": {"bonds_to_the_slab_Å": {"Ru1–Si(s)": [2.3], "Ru1–Ru(s)": [2.78, 2.98], "C4–Ru(s)": [1.91]}, "own_bonds_Å": {"Ru1–C2": 1.88, "C2–O3": 1.16, "Ru1–C4": 2.52, "C4–O5": 1.17, "Ru1–C6": 1.88, "C6–O7": 1.16}, "bader_charge_e": -0.5, "bader_charges_e": {"Ru1": 0.18, "C2": 0.89, "O3": -1.1, "C4": 0.8, "O5": -1.09, "C6": 0.93, "O7": -1.11}, "work_function_eV": {"clean": 5.14, "with_it": 5.49}, "d_band_centre_of_the_bonded_atoms_when_clean_eV": -1.33, "largest_move_of_a_slab_atom_Å": 0.29, "wavenumbers_cm-1": "37i 40 52 59 69 92 105 130 177 316 397 409 411 442 458 473 487 560 1897 1950 2001", "structure_Å": "Ru1 0.00 0.00 1.95; C2 -0.06 -1.64 2.88; O3 -0.07 -2.61 3.51; C4 -0.37 2.49 2.01; O5 -0.64 2.85 3.09; C6 1.45 0.52 3.03; O7 2.38 0.83 3.65; Si(s) 0.97 -0.03 -0.13; Ru(s) -0.08 2.36 0.13; Ru(s) -1.81 0.01 -0.16"}}, "run_times": ["a search for a fragment's poses with the learned potential PET-MAD (71 atoms): 853 s on 16 vCPUs (AMD EPYC).", "a search for a step's saddles with the learned potential PET-MAD (71 atoms): 2,065 s on 16 vCPUs (AMD EPYC).", "rev-vdW-DF2 search for a saddle and its ends in our DFT code, with the learned potential PET-MAD choosing the steps, 2 runs (71 atoms): 710 to 1,204 s each on 16 vCPUs (AMD EPYC).", "rev-vdW-DF2 relaxation of a slab in our DFT code (64 atoms): 22 s on 16 vCPUs (AMD EPYC).", "rev-vdW-DF2 single point on a slab in our DFT code, with a search for lower electronic states, 3 runs (64 to 71 atoms): 13 to 289 s each on 16 vCPUs (AMD EPYC).", "r²SCAN+rVV10 single point on a slab in our DFT code, with a search for lower electronic states, 2 runs (64 to 71 atoms): 79 to 208 s each on 16 vCPUs (AMD EPYC, Intel Xeon).", "optB88-vdW single point on a slab in our DFT code, with a search for lower electronic states, 2 runs (64 to 71 atoms): 22 to 50 s each on 16 vCPUs (AMD EPYC).", "RPBE single point on a slab in our DFT code, with a search for lower electronic states, 2 runs (64 to 71 atoms): 19 to 42 s each on 16 vCPUs (AMD EPYC, Intel Xeon).", "searches for saddles and their ends with a learned potential, and not DFT (71 atoms): 26 s on one shared H100.", "rev-vdW-DF2 force constants of an adsorbate by finite differences in our DFT code, 2 runs (71 atoms): 263 to 297 s each on 16 vCPUs (AMD EPYC)."]}